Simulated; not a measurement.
{"case": "As in place of Ge at the interface of NiGe(212) on Ge(001)", "method": "The results below are calculated by density functional theory, and not measured. Each follows the name of its functional. The learned potential PET-MAD relaxed 280 starting structures. From its lowest and displacements of the best, r²SCAN in our DFT code (PAW, 500 eV, Gaussian smearing of 0.1 eV) relaxed 31 to 0.02 eV/Å on a shifted 3×3 k-mesh, and gave the listed sites' values on 6×5. The slab has a dipole correction. Its two ends are held, at the distance that PET-MAD's relaxation or else the clean cell gave, unless r²SCAN's stress across it was over 0.3 GPa and so reset that. HSE06, also in our DFT code, ran on the whole cell at r²SCAN's structures. Its value is its difference from r²SCAN on 2×2, added to r²SCAN's. Taking that on 2×2 with another shift instead moves the energies and shifts that are given by up to 0.01 eV. For 4 of HSE06's sites our DFT code warned that a state with a gap or unpaired electrons might lie lower, which wasn't pursued. Band edges are the bulk crystal's in the same functional, placed in the cell by the potential at its atoms. For the lower density, only each region's lowest site, and any undistorted rival of a distorted one, were relaxed again by r²SCAN in a wider cell, with spin where they had it and values on 2×4. The meshes leave a change of under about 0.03 eV between the densities unresolved. A site has spin only where a moment is given. Nothing has spin–orbit coupling.", "check_against_measurements": "This method failed its check against measurements: r²SCAN missed 14 segregation and partition energies at silicides and germanides by 0.46 eV (root mean square), against 0.28 eV for guessing zero, though nearly all of those rest on one study each and about half weren't at equilibrium. Its shifts at the lowest site missed 22 measured changes in the effective barrier, mostly at unknown densities of dopant, by 0.26 eV, against 0.29 eV for guessing no change, and had the right sign for only 11 of the 15 that were 0.1 eV or more. No measurement tested the segregation energy from the semiconductor's interior, which site is lowest, the barriers themselves, or any value in HSE06 or at the lower density.", "numerical_checks": "In 24 cases at contacts, r²SCAN single points in VASP came within 0.08 eV of our DFT code's for one segregation energy each and any shift, and a finer k-mesh moved those by up to 0.04 eV. A longer search found no lower site for that energy but for a form of Se in Si that only a dense sheet can take. A slab thinner by a fifth moved four dopants' energies at one contact by up to 0.07 eV from the semiconductor's interior and 0.13 eV from the metal's.", "limits": "This is one ordered interface at 0 K, with one dopant atom in each cell. It has no steps, dislocations, vacancies, clusters or second phases, which can dominate a real sample, and nothing tests whether so much of the dopant would dissolve.", "interface": "Calculated figures here are r²SCAN's, unless another method is named. NiGe (MnP type, space group Pnma, with a = 5.31, b = 3.45 and c = 5.80 Å before straining) is laid with its (212) face on Ge(001), and its [−1 0 1] direction along the semiconductor's [1 −1 0]. The semiconductor has r²SCAN's own lattice, and the contact is strained to fit it, by +2.1% along that direction and +1.1% across it, with a shear strain of 2.2%. That leaves it under a mean tension of 3.5 GPa, which a relaxed film lacks. That stress lowers a dopant's energy inside the contact by about 0.11 eV for each 5 Å³ that it adds, and does the opposite for one that shrinks the crystal. This orientation was picked because it fits a small cell, and needn't be the one in which a real film grows. The Ge ends in a plane of 3 Ge (a whole one has 4), with 1 bond between those atoms. The next plane has 1 Ni, and the one over it 4 Ni and 4 Ge. At the interface, 1 Ni lies off the contact's own sites, and is counted with it. The bonds from the semiconductor to the contact, up to 1.2 times the sum of the covalent radii, are 10 Ge–Ni of 2.33 to 2.55 Å and 3 Ge–Ge of 2.63 to 2.83 Å. The slab has 30 Å of the semiconductor under 17 Å of the contact. The contact's far face is held on the strained crystal's sites, and is bare. Hydrogen closes every bond of the semiconductor's far face. The learned potential PET-MAD searched over where each crystal ends and how the two lie, with single atoms of Ni and Ge added or removed, and r²SCAN relaxed 10 of its lowest structures. The lowest of those was taken. Short anneals with that potential then found no lower arrangement of the same atoms. The search may have missed a lower structure, and kept only abrupt ones, so any mixing or further reaction of the two crystals is left out. The structure wasn't compared with a measured one.", "definitions": "The segregation energy is that of the cell with As on the lowest site found at the interface, less that with it on the lowest found in one side's interior, both in place of Ge. It is negative where the dopant prefers the interface, which reaches from about 3.6 Å under the boundary to 3.9 Å over it. The boundary is the height at which Ge, below, meets NiGe. The energies in sites count from that lowest site at the interface. Every cell is neutral and has one dopant, so in an interior too the dopants form a sheet. Its carriers can pass to the other side, 1 to 2 nm away, so that reference isn't a bulk crystal's at a set Fermi level. The shift is the doped cell's barrier for electrons less the clean cell's, from the electrostatic potential at the deep atoms of each side, so that it includes any band bending in the first 1 to 2 nm. The barrier for holes changes by as much the other way. A barrier lies between the Fermi level and a band edge of bulk Ge, and is negative where the Fermi level is in that band. As was also tried in place of Ni or as an interstitial, with DFT only where the potential put that near the lowest. Sites that replace different atoms are compared at the chemical potentials that the crystals Ge and NiGe set.", "warnings": ["HSE06 had a coarse k-mesh here, on which other contacts' shifts were up to about 0.1 eV off.", "In r²SCAN the fit leaves NiGe under a mean tension of 3.5 GPa, which can move a misfitting dopant's energy there by tenths of an eV from a relaxed film's.", "Some of these results are doubtful; see the notes after them."], "dopant_density_in_1e14_per_cm2": 1.55, "segregation_energy_eV": {"from the interior of Ge": {"r2SCAN": -0.89, "HSE06": -0.93}, "from the interior of NiGe": {"r2SCAN": -0.25, "HSE06": -0.27}}, "electron_barrier_shift_eV": {"r2SCAN": -0.1, "HSE06": -0.13}, "lowest_site_at_the_interface": {"relaxed_in": "r2SCAN", "place": "the first atomic layer of Ge", "sort": "in place of Ge", "height_over_the_boundary_A": 0.2, "neighbours": "2 Ni at 2.31 to 2.40 Å and 2 Ge at 2.54 to 2.55 Å", "replaces_atom": 91}, "partition_energy_eV": {"inside NiGe less inside Ge": {"r2SCAN": -0.64, "HSE06": -0.66}}, "barriers_eV": {"r2SCAN": {"clean": {"for electrons": 0.35, "for holes": 0.01}, "doped": {"for electrons": 0.25, "for holes": 0.11}}, "HSE06": {"clean": {"for electrons": 0.61, "for holes": 0.13}, "doped": {"for electrons": 0.48, "for holes": 0.26}}}, "at_a_lower_density_in_r2SCAN": {"dopant_density_in_1e14_per_cm2": 0.78, "segregation_energy_eV": {"from the interior of Ge": -0.82, "from the interior of NiGe": -0.25}, "electron_barrier_shift_eV": -0.05, "neighbours_at_the_interface": "2 Ni at 2.31 to 2.40 Å and 2 Ge at 2.55 to 2.56 Å"}, "sites": [{"relaxed_in": "r2SCAN", "place": "the interior of Ge", "sort": "in place of Ge", "height_over_the_boundary_A": -15.7, "neighbours": "4 Ge at 2.51 to 2.52 Å", "replaces_atom": 40, "counts_as_the_interface": false, "energy_eV": {"r2SCAN": 0.89, "HSE06": 0.93}, "raises_the_upper_ends_levels_against_the_lowers_by_eV": {"r2SCAN": 0.64}}, {"relaxed_in": "r2SCAN", "place": "the seventh atomic layer of Ge", "sort": "in place of Ge", "height_over_the_boundary_A": -8.6, "neighbours": "4 Ge at 2.50 to 2.52 Å", "replaces_atom": 65, "counts_as_the_interface": false, "energy_eV": {"r2SCAN": 0.73}, "raises_the_upper_ends_levels_against_the_lowers_by_eV": {"r2SCAN": 0.57}}, {"relaxed_in": "r2SCAN", "place": "the third atomic layer of Ge", "sort": "in place of Ge", "height_over_the_boundary_A": -3.0, "neighbours": "4 Ge at 2.48 to 2.55 Å", "replaces_atom": 79, "counts_as_the_interface": true, "energy_eV": {"r2SCAN": 0.22, "HSE06": 0.2}, "electron_barrier_shift_eV": {"r2SCAN": -0.33, "HSE06": -0.39}}, {"relaxed_in": "r2SCAN", "place": "the second atomic layer of Ge", "sort": "in place of Ge", "height_over_the_boundary_A": -1.5, "neighbours": "4 Ge at 2.46 to 2.62 Å", "replaces_atom": 90, "counts_as_the_interface": true, "energy_eV": {"r2SCAN": 0.1}, "electron_barrier_shift_eV": {"r2SCAN": -0.2}}, {"relaxed_in": "r2SCAN", "place": "the first atomic layer of Ge", "sort": "in place of Ge", "height_over_the_boundary_A": -0.3, "neighbours": "2 Ni at 2.37 to 2.41 Å and 3 Ge at 2.51 to 2.57 Å", "replaces_atom": 95, "counts_as_the_interface": true, "energy_eV": {"r2SCAN": 0.03, "HSE06": 0.05}, "electron_barrier_shift_eV": {"r2SCAN": -0.1, "HSE06": -0.12}}, {"relaxed_in": "r2SCAN", "place": "the first atomic layer of Ge", "sort": "in place of Ge", "height_over_the_boundary_A": -0.3, "neighbours": "2 Ni at 2.45 to 2.50 Å and 3 Ge at 2.49 to 2.69 Å", "replaces_atom": 86, "counts_as_the_interface": true, "energy_eV": {"r2SCAN": 0.13}, "electron_barrier_shift_eV": {"r2SCAN": -0.1}}, {"relaxed_in": "r2SCAN", "place": "the first atomic layer of Ge", "sort": "in place of Ge", "height_over_the_boundary_A": 0.2, "neighbours": "2 Ni at 2.31 to 2.40 Å and 2 Ge at 2.54 to 2.55 Å", "replaces_atom": 91, "counts_as_the_interface": true, "energy_eV": {"r2SCAN": 0.0, "HSE06": 0.0}, "electron_barrier_shift_eV": {"r2SCAN": -0.1, "HSE06": -0.13}}, {"relaxed_in": "r2SCAN", "place": "the interior of NiGe", "sort": "in place of Ge", "height_over_the_boundary_A": 7.6, "neighbours": "6 Ni at 2.33 to 2.50 Å", "replaces_atom": 135, "counts_as_the_interface": false, "energy_eV": {"r2SCAN": 0.25, "HSE06": 0.27}}, {"relaxed_in": "r2SCAN", "place": "the interior of NiGe", "sort": "in place of Ge", "height_over_the_boundary_A": 8.1, "neighbours": "6 Ni at 2.30 to 2.55 Å", "replaces_atom": 136, "counts_as_the_interface": false, "energy_eV": {"r2SCAN": 0.26}}], "change_in_an_electrons_potential_energy": {"about": "In r²SCAN, with the dopant on that lowest site: the median over the other atoms in slices of 4 Å, against the deep atoms of Ge.", "height_over_the_boundary_A": [-29, -26, -22, -19, -14, -10, -6, -2, 2, 6, 10, 14, 17], "eV": [0.0, 0.0, 0.0, 0.0, 0.0, 0.0, -0.01, -0.01, 0.06, 0.09, 0.1, 0.1, 0.1]}, "structures": {"about": "Cartesian positions in Å, both relaxed in r²SCAN. The doped one has the lowest site at the interface, and began from PET-MAD's relaxed structure. Atoms count from 1.", "cell": [[-8.0261, 0.0, 0.0], [-4.013, -8.0261, 0.0], [0.0, 0.0, 61.3178]], "boundary_z": 37.63, "held_atoms": [1, 2, 8, 9, 15, 16, 22, 23, 29, 30, 31, 32, 33, 34, 35, 36, 161, 164, 165, 169, 170, 171, 172, 173, 174, 175, 176], "clean": ["Ge -8.327 -8.018 7.884", "Ge -7.975 -6.011 9.213", "Ge -1.960 -1.998 10.627", "Ge -6.022 -8.018 12.041", "Ge -8.028 -4.005 13.458", "Ge -8.022 -1.999 14.876", "Ge -6.016 -6.011 16.294", "Ge -4.314 -8.018 7.884", "Ge -3.962 -6.011 9.213", "Ge -5.973 -1.998 10.627", "Ge -10.035 -8.018 12.041", "Ge -4.015 -4.005 13.458", "Ge -4.009 -1.999 14.876", "Ge -10.029 -6.011 16.294", "Ge -4.315 -4.005 7.884", "Ge -3.962 -1.998 9.213", "Ge -9.986 -6.011 10.627", "Ge -2.009 -4.005 12.041", "Ge -8.028 -8.018 13.458", "Ge -8.022 -6.012 14.875", "Ge -2.003 -1.999 16.295", "Ge -8.328 -4.005 7.884", "Ge -7.975 -1.998 9.213", "Ge -5.973 -6.011 10.627", "Ge -6.022 -4.005 12.041", "Ge -4.015 -8.018 13.458", "Ge -4.009 -6.012 14.875", "Ge -6.016 -1.999 16.295", "H -9.834 -8.018 7.622", "H -7.677 -8.018 6.501", "H -11.690 -8.018 6.501", "H -5.821 -8.017 7.622", "H -5.822 -4.005 7.623", "H -3.665 -4.005 6.501", "H -9.835 -4.005 7.624", "H -7.679 -4.005 6.500", "Ge -6.015 -4.005 17.713", "Ge -4.008 -8.018 19.131", "Ge -4.008 -6.013 20.551", "Ge -6.014 -1.999 21.969", "Ge -10.027 -8.019 23.389", "Ge -4.007 -4.003 24.806", "Ge -4.011 -2.003 26.234", "Ge -10.023 -6.007 27.647", "Ge -1.994 -4.003 29.072", "Ge -8.004 -8.020 30.460", "Ge -2.002 -4.006 17.713", "Ge -8.022 -8.018 19.131", "Ge -8.021 -6.012 20.551", "Ge -2.001 -1.997 21.968", "Ge -6.014 -8.020 23.393", "Ge -8.021 -4.004 24.802", "Ge -8.017 -2.002 26.226", "Ge -6.014 -6.004 27.632", "Ge -6.019 -4.021 29.079", "Ge -4.020 -8.000 30.472", "Ge -6.015 -8.018 17.712", "Ge -8.022 -4.006 19.133", "Ge -8.021 -1.998 20.549", "Ge -6.015 -6.014 21.972", "Ge -6.013 -4.005 23.386", "Ge -4.005 -8.019 24.811", "Ge -4.002 -6.007 26.223", "Ge -6.019 -2.006 27.660", "Ge -10.029 -8.014 29.065", "Ge -4.002 -4.009 30.489", "Ge -10.028 -8.018 17.712", "Ge -4.009 -4.006 19.133", "Ge -4.008 -1.998 20.549", "Ge -10.028 -6.012 21.971", "Ge -2.002 -4.002 23.385", "Ge -8.023 -8.022 24.812", "Ge -8.023 -6.008 26.220", "Ge -1.996 -2.002 27.644", "Ge -6.009 -8.009 29.038", "Ge -8.023 -4.017 30.513", "Ge -8.034 -6.051 31.919", "Ge -1.992 -2.015 33.305", "Ge -2.011 0.002 34.707", "Ge -7.992 -3.668 36.175", "Ge -8.164 -0.377 36.301", "Ge -4.005 -6.008 31.919", "Ge -6.003 -1.899 33.290", "Ge -6.072 -0.025 34.925", "Ge -4.024 -4.022 35.978", "Ge -3.429 -2.050 37.419", "Ge -3.994 -1.988 31.882", "Ge -10.035 -6.097 33.370", "Ge -9.957 -4.063 34.710", "Ge -7.950 -7.972 36.207", "Ge -7.044 -6.281 37.838", "Ge -8.019 -1.973 31.887", "Ge -6.021 -5.994 33.326", "Ge -6.053 -3.903 34.651", "Ge -4.537 -5.991 37.373", "Ni -3.204 -5.627 39.341", "Ni -7.289 -4.038 38.423", "Ni -4.328 -7.911 38.760", "Ni -4.584 -1.475 39.584", "Ge -2.176 -1.241 39.582", "Ge -4.894 -3.820 39.074", "Ge -9.565 -4.264 38.578", "Ge -6.861 -1.760 38.917", "Ni -7.002 -0.674 40.966", "Ni -7.122 -7.166 40.094", "Ni -8.598 -2.871 40.408", "Ni -4.529 -4.414 41.367", "Ge -10.191 -4.484 41.231", "Ge -4.729 -6.772 40.774", "Ge -9.454 -7.114 40.092", "Ge -6.961 -4.830 40.625", "Ni -6.887 -3.663 42.636", "Ni -2.888 -2.164 41.725", "Ni -8.452 -5.973 42.143", "Ni -4.403 -7.430 43.036", "Ge -10.069 -7.528 42.881", "Ge -8.555 -1.749 42.454", "Ge -5.249 -2.107 41.848", "Ge -6.780 -7.850 42.342", "Ni -2.790 -5.189 43.443", "Ge -5.151 -5.120 43.577", "Ni -8.927 -2.122 37.745", "Ni -6.776 -6.695 44.350", "Ni -4.292 -0.951 43.841", "Ni -8.276 -2.455 44.701", "Ge -5.925 -2.504 44.584", "Ge -8.430 -4.795 44.142", "Ge -2.634 -2.848 44.004", "Ni -2.655 -1.679 46.018", "Ni -6.696 -0.182 45.124", "Ni -4.187 -3.954 45.522", "Ni -8.161 -5.463 46.401", "Ge -5.807 -5.525 46.289", "Ge -8.330 -7.805 45.856", "Ge -1.021 -0.128 45.258", "Ge -10.541 -5.875 45.690", "Ni -2.521 -4.713 47.698", "Ni -6.574 -3.202 46.813", "Ni -4.065 -6.998 47.196", "Ni -4.039 -0.470 48.115", "Ge -1.688 -0.535 47.999", "Ge -4.190 -2.807 47.545", "Ge -8.928 -3.136 46.936", "Ge -6.416 -0.868 47.391", "Ni -10.414 -7.730 49.405", "Ni -6.454 -6.233 48.504", "Ni -7.957 -1.975 48.898", "Ni -3.908 -3.528 49.793", "Ge -9.568 -3.552 49.637", "Ge -4.073 -5.838 49.193", "Ge -8.797 -6.158 48.640", "Ge -6.293 -3.890 49.076", "Ni -6.317 -2.745 51.091", "Ni -2.323 -1.271 50.255", "Ni -7.833 -4.985 50.593", "Ni -3.788 -6.484 51.423", "Ge -9.451 -6.551 51.407", "Ge -7.968 -0.801 50.918", "Ge -4.679 -1.190 50.347", "Ge -6.164 -6.933 50.762", "Ni -6.199 -5.740 52.740", "Ni -2.194 -4.256 51.807", "Ni -7.706 -8.019 52.254", "Ni -7.701 -1.494 53.126", "Ge -5.348 -1.563 53.013", "Ge -7.874 -3.815 52.664", "Ge -4.553 -4.171 52.068", "Ge -1.996 -1.959 52.549", "Ni -2.071 -0.742 54.432", "Ni -10.135 -7.265 53.550", "Ni -3.611 -3.020 53.935", "Ni -7.586 -4.522 54.818", "Ge -5.234 -4.591 54.704", "Ge -7.746 -6.860 54.256", "Ge -4.461 -7.197 53.663", "Ge -9.975 -4.928 54.111"], "doped": ["Ge -8.327 -8.018 7.825", "Ge -7.975 -6.011 9.154", "Ge -1.959 -1.995 10.570", "Ge -6.020 -8.014 11.986", "Ge -8.025 -3.998 13.405", "Ge -8.019 -1.991 14.825", "Ge -6.011 -6.002 16.246", "Ge -4.314 -8.018 7.825", "Ge -3.962 -6.011 9.154", "Ge -5.972 -1.995 10.570", "Ge -10.033 -8.014 11.986", "Ge -4.012 -3.998 13.405", "Ge -4.005 -1.991 14.825", "Ge -10.025 -6.002 16.246", "Ge -4.315 -4.005 7.825", "Ge -3.962 -1.998 9.154", "Ge -9.985 -6.008 10.570", "Ge -2.006 -4.001 11.986", "Ge -8.025 -8.012 13.406", "Ge -8.018 -6.004 14.825", "Ge -1.998 -1.989 16.247", "Ge -8.328 -4.005 7.825", "Ge -7.975 -1.998 9.154", "Ge -5.972 -6.008 10.570", "Ge -6.019 -4.001 11.986", "Ge -4.012 -8.012 13.406", "Ge -4.006 -6.004 14.825", "Ge -6.011 -1.989 16.246", "H -9.834 -8.018 7.562", "H -7.677 -8.018 6.441", "H -11.690 -8.018 6.441", "H -5.821 -8.017 7.563", "H -5.822 -4.005 7.563", "H -3.665 -4.005 6.441", "H -9.835 -4.005 7.564", "H -7.679 -4.004 6.441", "Ge -6.010 -3.995 17.667", "Ge -4.003 -8.005 19.087", "Ge -4.001 -6.000 20.510", "Ge -6.007 -1.983 21.929", "Ge -10.018 -8.003 23.352", "Ge -3.998 -3.984 24.771", "Ge -4.001 -1.984 26.202", "Ge -10.014 -5.986 27.618", "Ge -1.981 -3.981 29.045", "Ge -7.995 -7.994 30.430", "Ge -1.997 -3.995 17.667", "Ge -8.016 -8.005 19.088", "Ge -8.014 -5.999 20.510", "Ge -1.994 -1.981 21.929", "Ge -6.006 -8.004 23.356", "Ge -8.012 -3.986 24.768", "Ge -8.007 -1.984 26.193", "Ge -6.003 -5.983 27.602", "Ge -6.008 -3.998 29.051", "Ge -4.011 -7.979 30.450", "Ge -6.010 -8.007 17.666", "Ge -8.016 -3.993 19.089", "Ge -8.014 -1.984 20.508", "Ge -6.007 -5.998 21.932", "Ge -6.005 -3.989 23.349", "Ge -3.996 -8.000 24.776", "Ge -3.993 -5.987 26.190", "Ge -6.009 -1.985 27.629", "Ge -10.021 -7.993 29.037", "Ge -3.990 -3.986 30.461", "Ge -10.023 -8.007 17.666", "Ge -4.003 -3.993 19.089", "Ge -4.001 -1.984 20.508", "Ge -10.020 -5.997 21.932", "Ge -1.993 -3.986 23.348", "Ge -8.014 -8.004 24.778", "Ge -8.013 -5.990 26.188", "Ge -1.986 -1.981 27.614", "Ge -5.998 -7.987 29.010", "Ge -8.010 -3.992 30.490", "Ge -8.023 -6.028 31.896", "Ge -1.989 -1.993 33.286", "Ge -1.974 0.029 34.684", "Ge -7.990 -3.587 36.140", "Ge -8.139 -0.391 36.284", "Ge -3.994 -5.983 31.894", "Ge -5.981 -1.874 33.271", "Ge -6.059 0.008 34.902", "Ge -4.030 -4.005 35.983", "Ge -3.409 -2.037 37.441", "Ge -3.982 -1.962 31.852", "Ge -10.024 -6.065 33.346", "Ge -9.964 -4.038 34.699", "Ge -7.915 -7.980 36.177", "As -6.987 -6.279 37.824", "Ge -8.007 -1.950 31.872", "Ge -6.009 -5.964 33.304", "Ge -6.047 -3.876 34.634", "Ge -4.492 -6.026 37.355", "Ni -3.218 -5.632 39.332", "Ni -7.300 -4.062 38.384", "Ni -4.213 -7.943 38.761", "Ni -4.560 -1.487 39.585", "Ge -2.149 -1.232 39.603", "Ge -4.893 -3.823 39.075", "Ge -9.585 -4.244 38.594", "Ge -6.824 -1.806 38.919", "Ni -7.000 -0.719 40.977", "Ni -7.125 -7.154 40.057", "Ni -8.591 -2.886 40.400", "Ni -4.536 -4.440 41.370", "Ge -10.196 -4.497 41.235", "Ge -4.729 -6.801 40.762", "Ge -9.476 -7.143 40.099", "Ge -6.959 -4.818 40.627", "Ni -6.889 -3.661 42.635", "Ni -2.883 -2.187 41.735", "Ni -8.455 -5.985 42.119", "Ni -4.416 -7.440 43.026", "Ge -10.077 -7.537 42.875", "Ge -8.566 -1.763 42.459", "Ge -5.236 -2.123 41.850", "Ge -6.794 -7.860 42.319", "Ni -2.804 -5.204 43.442", "Ge -5.162 -5.130 43.583", "Ni -8.918 -2.116 37.754", "Ni -6.777 -6.713 44.340", "Ni -4.294 -0.959 43.834", "Ni -8.276 -2.467 44.701", "Ge -5.923 -2.511 44.590", "Ge -8.431 -4.809 44.127", "Ge -2.636 -2.865 44.010", "Ni -2.656 -1.687 46.015", "Ni -6.696 -0.188 45.119", "Ni -4.190 -3.969 45.526", "Ni -8.166 -5.469 46.393", "Ge -5.813 -5.538 46.286", "Ge -8.330 -7.813 45.852", "Ge -1.021 -0.138 45.253", "Ge -10.543 -5.885 45.690", "Ni -2.521 -4.720 47.696", "Ni -6.574 -3.213 46.812", "Ni -4.067 -7.008 47.196", "Ni -4.041 -0.477 48.113", "Ge -1.692 -0.542 47.998", "Ge -4.190 -2.815 47.545", "Ge -8.928 -3.142 46.934", "Ge -6.416 -0.876 47.388", "Ni -10.414 -7.737 49.404", "Ni -6.458 -6.237 48.502", "Ni -7.960 -1.977 48.895", "Ni -3.908 -3.534 49.793", "Ge -9.569 -3.557 49.634", "Ge -4.075 -5.843 49.190", "Ge -8.798 -6.164 48.636", "Ge -6.292 -3.894 49.077", "Ni -6.318 -2.746 51.090", "Ni -2.322 -1.277 50.255", "Ni -7.833 -4.988 50.592", "Ni -3.788 -6.487 51.420", "Ge -9.451 -6.553 51.405", "Ge -7.968 -0.803 50.918", "Ge -4.677 -1.194 50.347", "Ge -6.164 -6.934 50.761", "Ni -6.199 -5.740 52.740", "Ni -2.193 -4.258 51.805", "Ni -7.705 -8.020 52.253", "Ni -7.701 -1.494 53.126", "Ge -5.348 -1.563 53.013", "Ge -7.875 -3.816 52.663", "Ge -4.552 -4.173 52.068", "Ge -1.995 -1.961 52.551", "Ni -2.071 -0.742 54.432", "Ni -10.135 -7.265 53.550", "Ni -3.611 -3.020 53.936", "Ni -7.586 -4.522 54.818", "Ge -5.234 -4.591 54.704", "Ge -7.746 -6.860 54.256", "Ge -4.461 -7.197 53.663", "Ge -9.975 -4.928 54.112"]}, "notes_on_the_results": {"warnings": ["In r²SCAN the Fermi level of the clean cell lies at or past a band edge of Ge. Carriers then limit the shift, which depends on the method's gap and the slab's thickness.", "In r²SCAN a site about halfway to the interior of Ge differs from the like site there by −0.16 eV, so that reference depends on its depth or its neighbours."]}, "run_times": ["r²SCAN relaxation in our DFT code, 32 runs (176 to 177 atoms): 645 to 2,132 s each on 16 vCPUs (AMD EPYC, Intel Xeon).", "search of the dopant's sites with the learned potential PET-MAD (176 atoms): 910 s on 16 vCPUs (AMD EPYC).", "r²SCAN single point in our DFT code, 14 runs (2 to 176 atoms): 5 to 252 s each on 16 vCPUs (AMD EPYC).", "r²SCAN single point in our DFT code, 17 runs (176 to 352 atoms): 278 to 568 s each on 32 vCPUs (AMD EPYC).", "HSE06 single point in our DFT code, 12 runs (176 atoms): 383 to 1,440 s each on 32 vCPUs (AMD EPYC, Intel Xeon).", "r²SCAN relaxation in our DFT code, 4 runs (352 atoms): 923 to 1,255 s each on 60 vCPUs (Intel Xeon).", "r²SCAN band edges of a bulk crystal in our DFT code, 2 runs (2 atoms): 6 to 7 s each on 16 vCPUs (AMD EPYC).", "HSE06 band edges of a bulk crystal in our DFT code (2 atoms): 9 s on 16 vCPUs (AMD EPYC)."]}